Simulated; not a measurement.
{"formula": "Sr3MgBr8", "space_group": "C222", "property": "relaxed structure and formation energy", "method": {"name": "r²SCAN+rVV10", "program": "dft"}, "notes": ["A learned potential took the relaxation's first steps, and DFT finished it. No distortion of lower symmetry was looked for, except any that an order of spins or orbitals brings, so the crystal may be unstable against one.", "The hull is built from a list of measured and predicted phases of these elements, in the same method. Most of those were relaxed by a learned potential and then loosely by DFT, which in a few left the potential's cell as it was.", "A label such as Sr1 counts that element's sites, in the structure's order.", "The formation energy is relative to fcc Sr (ferromagnetic in r²SCAN+rVV10, unlike the real metal; the moments lower that metal by about 8 meV per Sr atom), hcp Mg and solid Br₂.", "Our list of phases has no other structure of this formula, so none was compared.", "The gap of a halide in r²SCAN+rVV10 is typically 25 to 35% too narrow, by our tests."], "values": {"formation_energy_eV_per_atom": -2.162, "energy_above_hull_meV_per_atom": 84, "cohesive_energy_eV_per_atom": 3.79, "band_gap_eV": 5.0, "gap_is_direct": true, "least_direct_gap_eV": 5.0, "density_g_per_cm3": 3.46, "volume_Å3_per_atom": 37.07, "magnetic_order": "none", "dimensions_of_bonding": 3, "is_polar": false, "nearest_neighbours_Å": {"Mg–Br": 2.67, "Sr–Br": 2.99}, "neighbours": {"Sr1": "6 Br (2 at 3.03 and 4 at 3.04 Å) [SrBr₆ octahedron, angles 79 to 101°]", "Sr2": "6 Br (2 at 2.99, 2 at 3.03 and 2 at 3.05 Å) [SrBr₆ octahedron, angles 77 to 98°]", "Mg": "6 Br (2 at 2.67 and 4 at 2.73 Å) [MgBr₆ octahedron]", "Br1": "3 Sr at 3.03 Å", "Br2": "1 Mg at 2.67 Å and 2 Sr at 2.99 Å", "Br3": "1 Mg at 2.73 Å and 2 Sr at 3.04 and 3.05 Å"}, "lowest_mixture_of_other_formulas": [{"formula": "Sr2MgBr6", "space_group": "P2_1/c", "share_of_atoms": 0.75, "formation_energy_eV_per_atom": -2.186, "structure_is_from": "Alexandria"}, {"formula": "SrBr2", "space_group": "P4/n", "share_of_atoms": 0.25, "formation_energy_eV_per_atom": -2.424, "structure_is_from": "the Materials Project"}], "energy_above_that_mixture_meV_per_atom": 84}, "structure": {"cell": {"a": 8.418, "b": 12.415, "c": 8.513}, "sites": [["Sr", "2a", 0, 0, 0], ["Sr", "4k", 0.25, 0.25, 0.7437], ["Mg", "2d", 0, 0, 0.5], ["Br", "4g", 0, 0.2442, 0], ["Br", "4h", 0, 0.2151, 0.5], ["Br", "8l", 0.2309, 0.0051, 0.725]], "relaxed_in": "r²SCAN+rVV10", "before_relaxation": {"source": "a calculated one from the Alexandria database", "space_group": "C222", "cell": {"a": 8.635, "b": 13.002, "c": 8.564}, "sites": [["Sr", "2a", 0, 0, 0], ["Sr", "4k", 0.25, 0.25, 0.7425], ["Mg", "2d", 0, 0, 0.5], ["Br", "4g", 0, 0.2365, 0], ["Br", "4h", 0, 0.2095, 0.5], ["Br", "8l", 0.2262, 0.0133, 0.7251]]}}, "notes_on_the_results": {"notes": ["Through its 6 Br, Sr1 shares edges with 4 Sr and 2 Mg. Through its 6 Br, Sr2 shares edges with 2 Sr and 2 Mg, and corners with 4 Sr (Sr–Br–Sr 163 to 177°). Through its 6 Br, Mg shares edges with 6 Sr.", "No moments survive from a start with parallel spins.", "The band gap is direct, at Γ."], "on_the_method": {"known_error": "On compounds with a large volume per atom in our tests, it missed measured formation enthalpies by 0.06 eV per atom and volumes by 1.7% on average. Its competing phases and elements may have used any of our builds. Put on one zero, their energies agreed within 0.13 meV per atom in nine of ten, but about one magnetic run in fifty ended in another state."}}, "run_times": {"relaxation_and_ground_state": ["The learned potential PET-MAD, first guess at the structure, which DFT may not use (12 atoms): 11 s on 4 vCPUs (Intel Xeon).", "r²SCAN+rVV10 single point (12 atoms, 3×3×3 k-mesh, spin-polarised): 23 s on 4 vCPUs (Intel Xeon).", "r²SCAN+rVV10 relaxation, 2 runs (12 atoms): 10 s (3×3×3 k-mesh, 5 steps) and 11 s (90 k-points, 2 steps) on 16 vCPUs (Intel Xeon).", "r²SCAN+rVV10 single point with band energies (12 atoms, 3×3×3 k-mesh, bands at 32 k-points): 15 s on 16 vCPUs (Intel Xeon).", "r²SCAN+rVV10 single point with band energies (12 atoms, 3×3×3 k-mesh, bands at 4 k-points): 13 s on 4 vCPUs (Intel Xeon).", "Together these used 13 vCPU-minutes."]}}